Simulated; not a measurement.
{"formula": "BaCaMg", "space_group": "P4/nmm", "property": "orbital make-up of the electronic states", "method": {"name": "r²SCAN, with Löwdin's projections of the states", "program": "our DFT code", "known_error": "In our tests on 61 crystals, our DFT code and VASP agreed within 0.05 eV on a centre and 1 point on a share nine times in ten, but another choice of orbitals often changes a share by 10 to 60% of itself, and typically moves a centre by 0.1 eV, or by 0.3 for an early metal's d and 0.7 for a metal's p."}, "notes": ["Our DFT code projects the states on free atoms' orbitals, made orthogonal by Löwdin's method, and our own script averages over energy, so counts and shares are approximate.", "A shell's centre is the mean energy of the middle 80% of its filled states, over all its element's atoms, and its marks are the means around their 10% and 90% points. Its count includes its share of the bonds, so a formally empty shell has one too.", "Energies are from the Fermi level, and states are counted down to −17 eV. A shell may have gaps between its marks, so its centre is a mean and needn't be a level. Weight in a distant band can pull a mark far out, and the centre too.", "Densities of states are of both spins, and are converged to about 5%, except beside narrow peaks and in dips. Those at the Fermi level are averaged over about 0.1 eV, so beside a steep edge they take in its tail.", "The rest of the states lies in shells that aren't named, such as most elements' outer s, or in no orbital, as between the atoms. Most metals' empty p shells aren't projected on, so their neighbours' counts and shares take in part of that weight.", "The empty d shells of Ba and Ca are projected on for the shares, and not for the counts.", "The d shells of Ba and Ca are wide enough to take in part of the neighbours' states, so their weight at the Fermi level can be too high.", "These states are calculated without spin–orbit coupling, which would split Ba 5p."], "caution": "The crystal's structure or ground state is in some doubt; see the notes after the results.", "values": {"filled_shells": {"Ba 5p": {"electrons_per_atom": 6.0, "centre_eV": -14.64, "lower_mark_eV": -14.7, "upper_mark_eV": -14.6}}, "states_at_the_fermi_level_per_eV_per_atom": 0.86, "mean_states_per_eV_per_atom_in_ranges_from_the_fermi_level": {"−1.5 to 0 eV": 0.76, "−0.3 to 0 eV": 1.01, "0 to 0.3 eV": 1.17, "0 to 1.5 eV": 1.27}, "shares_at_the_fermi_level_percent": {"Ba 5d": 42, "Ca 3d": 24, "the rest": 34}, "states_at_the_fermi_level_per_eV_per_atom_of_its_element": {"Ba 5d": 1.09, "Ca 3d": 0.61}}, "structure": {"origin_choice": 2, "cell": {"a": 5.343, "c": 9.544}, "sites": [["Ba", "2c", 0.25, 0.25, 0.3515], ["Ca", "2a", 0.75, 0.25, 0], ["Mg", "2c", 0.25, 0.25, 0.7634]], "relaxed_in": "r²SCAN", "starting_structure": "a calculated one from the Alexandria database"}, "ground_state": {"method": "r²SCAN", "program": "our DFT code", "energy_above_hull_meV_per_atom": 67, "magnetic_order": "ferromagnetic", "kind_of_order_is_decided_in_this_method": false}, "notes_on_the_results": {"notes": ["Within 1.5 eV of the Fermi level the density of states, per eV and atom and averaged over about 0.1 eV, is highest (1.93) at +0.70 eV. It stays above half of that from +0.08 to +1.18 eV. Within 1.5 eV of the Fermi level it is lowest (0.45) at −0.95 eV.", "The remaining notes are on the crystal's structure and ground state.", "Another structure of this formula, one from Alexandria in space group I4mm, lies 26 meV per atom below the crystal.", "The magnetic order is undecided, since a rougher run with opposed spins, which are slight within the atomic spheres, ended near or below parallel spins and wasn't followed up. DFT often gives a metal weak moments that the real one lacks, so this one's may not be real."]}, "run_times": {"this_property": ["Our DFT code, r²SCAN single point with density of states, 4 runs (6 atoms, 1,008-point k-mesh for the density of states, spin-polarised): from 38 s to 82 s (both of those: 600 k-points) on 16 vCPUs, summing to 3.9 min.", "Of these, the runs added for the analysis of the shells (methods run: r²SCAN) used 34 vCPU-minutes.", "Of these, the runs added for the analysis of the Fermi level (methods run: r²SCAN) used 29 vCPU-minutes.", "A calculation may also rest on runs that weren't added for it."]}}